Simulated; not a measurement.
{"formula": "GeSe", "space_group": "Pnma", "property": "a dopant's or impurity's charge states, levels and formation energy", "of": {"defect": "Er on Ge's site"}, "series": ["Guests on Ge's site in GeSe (Pnma)", "Er on Ge's site in different crystals"], "results": {"r²SCAN+rVV10": {"method": {"name": "r²SCAN+rVV10 supercell at one k-point, searched from several starting structures in PBEsol, corrected for its size, and set against HSE06's band edges, with the energies of the states that are stable or nearly so from a larger supercell of 96 atoms at four k-points, with the 4f electrons of Er held in the core, as many as Er³⁺ has", "program": "VASP 6.6.1 for the supercells and the alignment of the band edges, and our DFT code for the host's permittivities, gap in HSE06 and competing phases, with our own scripts for the search, the relaxations and the size correction", "known_error": "As it's run here, 16 levels of single donors were 0.12 eV from measured ones on average, or 39% of their mean depth. It gave no value for 4 more, which may be the harder ones. The tests of the method as it's run here weren't blind: the calculation, and our rules for which values count, were refined after results on those cases had been seen, though nothing was fitted to them. With earlier builds and no larger supercell, a blind test missed our pass mark on 20 donors, whose depths were 0.15 eV from measured ones on average (75% of the mean depth). Any level at which the 4f shell of Er gains or loses an electron is missing, and so is any charge that needs one. Formation energies were checked only for 8 interstitial 3d metals in Si, and were 0.43 eV (16%) from measured ones on average, and mostly too low.", "formation_energies": "They are VASP's, all raised by 0.03 eV, which is our DFT code's difference from it on single points at a charge of +1, each with its own elements. That is because VASP's PAW files here are lighter."}, "values": {"host_band_gap_in_HSE06_eV": 1.36, "stable_charges": [1, 0], "further_charges_may_be_stable": true, "transition_levels": [{"charges": "+1/0", "rests_on": "a hydrogen-like model with r²SCAN's band mass", "above_valence_band_eV": 1.35, "below_conduction_band_eV": 0.01, "kind": "shallow donor"}], "formation_energy_with_fermi_level_at_valence_band_top_eV": {"+1": -4.21, "0": -2.86}, "formation_energy_with_fermi_level_in_mid_gap_eV": -3.53, "growth_for_these_energies": {"chemical_potentials_from_elements_at_0_K_eV": {"Er": 0.0, "Ge": 0.0}}}, "bader_charges": {"method": "Bader's partition of r²SCAN+rVV10's density in our DFT code, on VASP's structures and spins, in units of e. They are usually much smaller than formal charges.", "by_the_cell's_charge": {"+1": {"guest": 1.85, "atom_that_it_replaces": 0.69, "nearest_neighbours": [{"element": "Ge", "count": 2, "mean_charge": 0.57, "in_the_perfect_crystal": 0.69}, {"element": "Se", "count": 7, "mean_charge": -0.77, "in_the_perfect_crystal": -0.69}]}}}, "second_code": {"method": "Our DFT code repeated the stable states in r²SCAN+rVV10 as single points on VASP's structures and spins, with its own PAW files and its own energies of the elements. It then searched each for a lower electronic state, with the spin free and the atoms held. The structures, the band edges, any change in a larger supercell and any hydrogen-like estimate are taken from the first calculation, so those aren't checked.", "formation_energy_from_the_elements_in_mid_gap": {"VASP_eV": -3.56, "dft_eV": -3.53, "difference_as_percent": 0.9}, "search_by_charge": {"+1": "It found no state more than 0.05 eV lower."}}}, "HSE06": {"method": {"name": "HSE06 supercell at one k-point, with the atoms relaxed from where r²SCAN+rVV10 left them after a search in PBEsol, and corrected for its size, with r²SCAN+rVV10's changes of energy in a larger supercell of 96 atoms at four k-points, with the 4f electrons of Er held in the core, as many as Er³⁺ has", "program": "Our DFT code, after the semilocal runs in VASP 6.6.1, with our own scripts for the search, the relaxations and the size correction", "known_error": "As it's run here, 19 levels of single donors were 0.10 eV from measured ones on average, or 32% of their mean depth. It gave no value for 1 more, which may be the harder ones. The tests of the method as it's run here weren't blind: the calculation, and our rules for which values count, were refined after results on those cases had been seen, though nothing was fitted to them. With an earlier build of VASP, no larger supercell and the atoms held, a blind test missed our pass mark on 20 donors, whose depths were 0.13 eV from measured ones on average (59% of the mean depth). Any level at which the 4f shell of Er gains or loses an electron is missing, and so is any charge that needs one."}, "values": {"host_band_gap_eV": 1.37, "stable_charges": [1, 0], "further_charges_may_be_stable": true, "transition_levels": [{"charges": "+1/0", "rests_on": "a hydrogen-like model with r²SCAN's band mass", "above_valence_band_eV": 1.36, "below_conduction_band_eV": 0.01, "kind": "shallow donor"}]}}, "DD-RSH-CAM": {"method": {"name": "DD-RSH-CAM supercell at one k-point, with the atoms relaxed from where r²SCAN+rVV10 left them after a search in PBEsol, and corrected for its size, with r²SCAN+rVV10's changes of energy in a larger supercell of 96 atoms at four k-points, with the 4f electrons of Er held in the core, as many as Er³⁺ has", "program": "Our DFT code, after the semilocal runs in VASP 6.6.1, with our own scripts for the search, the relaxations and the size correction", "known_error": "As it's run here, 20 levels of single donors were 0.15 eV from measured ones on average, or 50% of their mean depth, and mostly too deep. The tests of the method as it's run here weren't blind: the calculation, and our rules for which values count, were refined after results on those cases had been seen, though nothing was fitted to them. With an earlier build of VASP, no larger supercell and the atoms held, a blind test missed our pass mark on 17 donors, whose depths were 0.19 eV from measured ones on average (79% of the mean depth). Any level at which the 4f shell of Er gains or loses an electron is missing, and so is any charge that needs one."}, "values": {"host_band_gap_eV": 1.31, "stable_charges": [1, 0], "further_charges_may_be_stable": true, "transition_levels": [{"charges": "+1/0", "rests_on": "a hydrogen-like model with r²SCAN's band mass", "above_valence_band_eV": 1.3, "below_conduction_band_eV": 0.01, "kind": "shallow donor"}]}}}, "formation_energy_from_the_elements_in_mid_gap": {"about": "The guest comes from its element at 0 K, and any atom that it replaces returns to its own, so no compound limits their chemical potentials. The Fermi level is in the middle of HSE06's gap, and each method has its own lowest charge there. The elements have r²SCAN's structures and magnetic orders in each method, but for weak moments and moves worth under 0.05 eV, and any change that r²SCAN found in a larger supercell is added in each. Unless it's noted otherwise, the r²SCAN and rev-vdW-DF2 values are VASP's, shifted by our DFT code's difference from it on single points in r²SCAN. The HSE06 value comes from the same code and supercells as its levels, with no dispersion forces. The rev-vdW-DF2 value comes from single points in VASP on r²SCAN's structures and spins, at each charge within 0.5 eV of the lowest in r²SCAN. HSE06's and rev-vdW-DF2's formation energies haven't been checked against measurements. The 4f electrons of Er are held in the core, in the metal too, which may move all these values alike by some tenths of an eV.", "r²SCAN+rVV10": {"program": "VASP, shifted towards our DFT code", "charge": 1, "energy_eV": -3.53}, "HSE06": {"program": "our DFT code", "charge": 1, "energy_eV": -3.52, "by_charge_with_fermi_level_at_valence_band_top_eV": {"+1": -4.21}}, "rev-vdW-DF2": {"program": "VASP, shifted towards our DFT code", "charge": 1, "energy_eV": -2.99}, "agreement": {"on_the_sign": "they agree", "spread_eV": 0.54, "spread_as_percent_of_the_mean_size": 16}}, "explaining_quantities": {"about": "These are for the first supercell, and the charges that came out stable, except those whose energy is only an estimate. Each functional relaxes from the last one's structure, and stops once it's predicted to gain under 8 meV more (16 in r²SCAN, after its first step), so distances may be a few hundredths of an Å off its own minimum, or still the last one's. One k-point can split bonds that should be equal, by as much as 6% for a soft centre in a narrow gap, and so a splitting of that size doesn't show a real distortion. A guest's move off its site may be false too. Orbitals are Kohn–Sham ones at the supercell's one k-point, which misses the band edges, and count from that functional's own valence-band top with no correction for the cell's charge, so they aren't transition levels. The nearest atoms needn't all be bonded.", "host_band_edges_on_r²SCAN+rVV10's_structure_with_the_mean_potentials_aligned": {"r²SCAN+rVV10": {"valence_band_top_eV": 0.0, "conduction_band_bottom_eV": 1.02}, "HSE06": {"valence_band_top_eV": -0.15, "conduction_band_bottom_eV": 1.21}}, "host_static_permittivity_in_r²SCAN_principal_values": [16.9, 17.6, 22.3], "r²SCAN+rVV10": {"moments_and_shares": "within VASP's atomic spheres", "nearest_atoms_of_the_replaced_atom_Å": {"Se": [2.54, 2.55, 2.56]}, "by_charge": {"+1": {"nearest_atoms_Å": {"Se": [2.85, 2.87, 3.1, 3.13, 3.17, 3.41], "Ge": [3.09, 3.11]}, "guest_off_its_site_Å": 0.61, "largest_move_of_a_host_atom_Å": 0.27, "the_cell's_moment_μB": 0, "highest_filled_orbital": {"eV": -0.2, "percent_on_the_guest": 2}, "lowest_empty_orbital": {"eV": 1.38, "percent_on_the_guest": 4}}}}, "HSE06": {"moments_and_shares": "Hirshfeld's and Voronoi's, in our DFT code", "nearest_atoms_of_the_replaced_atom_Å": {"Se": [2.53, 2.55, 2.56]}, "by_charge": {"+1": {"nearest_atoms_Å": {"Se": [2.85, 2.87, 3.11, 3.14, 3.18, 3.47], "Ge": [3.12, 3.13]}, "guest_off_its_site_Å": 0.58, "largest_move_of_a_host_atom_Å": 0.24, "the_cell's_moment_μB": 0, "highest_filled_orbital": {"eV": -0.21, "percent_on_the_guest": 1}, "lowest_empty_orbital": {"eV": 1.74, "percent_on_the_guest": 2}}}}, "DD-RSH-CAM": {"moments_and_shares": "Hirshfeld's and Voronoi's, in our DFT code", "nearest_atoms_of_the_replaced_atom_Å": {"Se": [2.54, 2.56, 2.56]}, "by_charge": {"+1": {"nearest_atoms_Å": {"Se": [2.86, 2.88, 3.1, 3.14, 3.18, 3.46], "Ge": [3.13, 3.14]}, "guest_off_its_site_Å": 0.58, "largest_move_of_a_host_atom_Å": 0.25, "the_cell's_moment_μB": 0, "highest_filled_orbital": {"eV": -0.19, "percent_on_the_guest": 1}, "lowest_empty_orbital": {"eV": 1.69, "percent_on_the_guest": 2}}}}}, "structure": {"host": {"relaxed_in": "r²SCAN+rVV10", "relaxed_by": "our DFT code", "cell": {"a": 10.967, "b": 3.797, "c": 4.549}, "sites": [["Ge", "4c", 0.1245, 0.25, 0.1161], ["Se", "4c", 0.3517, 0.25, 0.9891]], "starting_structure": "a measured one from the Crystallography Open Database"}, "defect_in_r²SCAN+rVV10": {"supercell_vectors_Å": [[0.0, -3.797, -9.098], [0.0, -11.391, 0.0], [-10.967, 0.0, -4.549]], "the_16_nearest_atoms_from_the_guest_by_charge_Å": {"+1": [["Se", 0.68, 1.95, 1.94], ["Se", 2.85, 0.0, -0.19], ["Se", 0.64, -1.93, 2.02], ["Ge", -2.33, 1.91, -0.64], ["Se", 0.81, -1.83, -2.37], ["Ge", -2.29, -2.0, -0.64], ["Se", 0.76, 1.88, -2.39], ["Se", -2.38, -0.04, 2.09], ["Se", -2.52, -0.06, -2.31], ["Ge", 0.48, -3.85, 0.38], ["Ge", 0.52, 3.88, 0.33], ["Ge", 0.44, 0.02, -4.13], ["Ge", 3.29, 1.89, -1.82], ["Ge", 3.34, -1.85, -1.81], ["Ge", 3.12, -1.83, 2.69], ["Ge", 3.12, 1.92, 2.63]]}}}, "notes": {"on all the methods": ["Charges from +1 to −1 were calculated, in a supercell of 48 atoms whose images lie 9.9 Å apart. There, at one mean-value k-point, away from Γ, VASP relaxed 15 defect structures with PBEsol, and then, with r²SCAN+rVV10, the best at each charge that the defect held. A relaxation stops, often at its first step in the second functional, once it is predicted to gain under 4 meV more in the first or 8 meV in the second (16 after its first step), and that gain is counted. One that runs out of steps may have up to 50 meV left. The size correction (after Kumagai and Oba) uses a static permittivity of 17 to 22 by axis. Of the structures in PBEsol, 4 began from random distortions, at a charge of +1. Where PBEsol left other forms near the best there, the lowest few were relaxed in r²SCAN+rVV10 too. That stage found no clearly lower state that is counted.", "The 4f electrons of Er are held in the core, so any band edge, level or trapping that they would bring is left out. At a charge of −1 the extra electrons spread widely from each of the search's usual starting structures that settled in PBEsol, whose conduction band lies too low. So four distorted starting structures were relaxed again at a k-point where that band lies 0.34 eV higher. None gave a settled structure with those electrons localised in the gap. A DX centre isn't ruled out.", "Only the nearest neighbours are listed, so longer bonds may be left out.", "Every value leaves out spin–orbit coupling, which in r²SCAN+rVV10 narrows the host's gap by 0.02 eV (2%).", "The host was relaxed with its symmetry kept. On a coarser k-mesh that both codes took, VASP's gap with the supercell's PAW files differs from our DFT code's in HSE06 by −0.004 eV (−0.3%), and in DD-RSH-CAM by +0.037 eV (+2.8%).", "DD-RSH-CAM's share of exact exchange comes from the electronic permittivity in r²SCAN, and wasn't made self-consistent. Fitted to the screening in the random-phase approximation on r²SCAN's bands, its inverse range is 1.23 Å⁻¹.", "The search can still miss a lower structure. In 91 settled defects of a random sample, twelve further random starting structures at each charge that they held lowered the least energy at some Fermi level by over 0.1 eV in 11, in r²SCAN's first supercell. The median of those falls was 0.4 eV (17% of the gap), and the largest 1.9 eV. Counting unstable charges too, 27 of 424 states fell by over 0.1 eV. This record's values include no such further random structures.", "To scale any error here, 0.1 eV is 7.4% of this crystal's gap in HSE06. The tests and other runs of ours that the methods' notes cite mostly used earlier builds of the programs."], "on r²SCAN+rVV10": ["Aligned by the mean electrostatic potential, HSE06's valence-band top lies 0.15 eV below r²SCAN+rVV10's, and its conduction-band bottom 0.19 eV above r²SCAN+rVV10's, whose gap is 1.02 eV with the supercell's settings. Unless it is said below, a deep level stays put while those edges move, so its depth changes by that edge's shift.", "With r²SCAN+rVV10, VASP also relaxed the states that are stable or nearly so in a larger supercell, of 96 atoms whose images lie 14.2 Å apart, and corrected them likewise. That changed their energies by +0.15 eV at +1. In that cell they and the perfect crystal were last relaxed with four k-points in place of one, which by itself changed their energies by up to 0.02 eV. The results include those changes, while the structures are the first cell's. Any other charge takes the change of the nearest one that was repeated. Counting from the valence-band top, the first cell alone gave (+1/0) shallow, about 0.01 eV from the conduction-band bottom by a hydrogen-like model. A still larger cell might move the formation energy by up to as much again, either way.", "The level (+1/0) is shallow: no deeper state of its electron was found by a search that began in PBEsol, and a hydrogen-like model with a calculated band mass of 0.26 free-electron masses binds it by roughly 0.01 eV.", "The formation energies count from the elements at 0 K, and not from a real growth, since a compound that limits that is held out so that predictions can be checked on it. So they don't tell how readily the defect forms, and may be below zero."], "on HSE06": ["Our DFT code then relaxed the perfect cell and two of the defect's structures in HSE06, on the same lattice but without dispersion forces. The perfect cell's atoms moved by up to 0.01 Å, which gained 0.01 eV, and the defect's structures were given the same moves beforehand. The valence-band top and the gap of 1.37 eV are HSE06's by our DFT code for the crystal's own cell, whose atoms were relaxed likewise, but on a k-mesh and with its symmetry kept. That widened the gap by 0.01 eV.", "At each structure's end our DFT code searched for a lower electronic state, with the net spin free. The atoms were held in that search, so it can miss a state that is lower only once they have moved. For the states that count it found none more than 0.03 eV lower.", "With r²SCAN+rVV10, VASP also relaxed the states that are stable or nearly so in a larger supercell, of 96 atoms whose images lie 14.2 Å apart, and corrected them likewise. That changed their energies by +0.15 eV at +1. In that cell they and the perfect crystal were last relaxed with four k-points in place of one, which by itself changed their energies by up to 0.02 eV. HSE06 wasn't run in that cell, and its energies at those charges are given the same changes. Any other charge takes the change of the nearest one that was repeated.", "As the Fermi level rises through the gap, the defect's charge goes from +1 to 0. (+1/0) is shallow: no deeper state of its electron was found, and a hydrogen-like model with a calculated band mass of 0.26 free-electron masses binds it by roughly 0.01 eV. No negative state was found to be stable in the gap.", "Counting from the valence-band top, the study from r²SCAN+rVV10's energies, in HSE06's gap of 1.36 eV on r²SCAN's structure, has (+1/0) shallow, about 0.01 eV from the conduction-band bottom by a hydrogen-like model.", "In HSE06 some of the charge is in a band at a charge of 0, so that state is left out.", "The defect's own relaxation in HSE06 gained 0.02 eV at +1.", "These further numbers aren't settled. A state at a charge of 0 isn't counted, since some of the charge is in a band. If it is counted, then by HSE06's own states, at +1 and 0, (+1/0) lies 0.14 eV inside the conduction band. The energy of so spread an electron depends on the cell. At its one k-point, the perfect crystal's lowest empty level lies 0.37 eV above the conduction-band bottom, and the electron gains up to 0.12 eV by exchange with itself.", "A shallow level's depth isn't the hybrid's own, since the model takes the mass and permittivity that the study in r²SCAN used."], "on DD-RSH-CAM": ["Our DFT code then relaxed the perfect cell and two of the defect's structures in DD-RSH-CAM, on the same lattice but without dispersion forces. The perfect cell's atoms moved by up to 0.01 Å, which gained 0.01 eV, and the defect's structures were given the same moves beforehand. The valence-band top and the gap of 1.31 eV are DD-RSH-CAM's by our DFT code for the crystal's own cell, whose atoms were relaxed likewise, but on a k-mesh and with its symmetry kept. That hardly changed the gap. DD-RSH-CAM's share of exact exchange falls from 100% at short range to 8% at long range, which is the inverse of the crystal's electronic permittivity, and is half way between at 0.4 Å.", "At each structure's end our DFT code searched for a lower electronic state, with the net spin free. The atoms were held in that search, so it can miss a state that is lower only once they have moved. For the states that count it found none more than 0.03 eV lower.", "With r²SCAN+rVV10, VASP also relaxed the states that are stable or nearly so in a larger supercell, of 96 atoms whose images lie 14.2 Å apart, and corrected them likewise. That changed their energies by +0.15 eV at +1. In that cell they and the perfect crystal were last relaxed with four k-points in place of one, which by itself changed their energies by up to 0.02 eV. DD-RSH-CAM wasn't run in that cell, and its energies at those charges are given the same changes. Any other charge takes the change of the nearest one that was repeated.", "As the Fermi level rises through the gap, the defect's charge goes from +1 to 0. (+1/0) is shallow: no deeper state of its electron was found, and a hydrogen-like model with a calculated band mass of 0.26 free-electron masses binds it by roughly 0.01 eV. No negative state was found to be stable in the gap.", "Counting from the valence-band top, the study from r²SCAN+rVV10's energies, in HSE06's gap of 1.4 eV, has (+1/0) shallow, about 0.01 eV from the conduction-band bottom by a hydrogen-like model.", "In DD-RSH-CAM some of the charge is in a band at a charge of 0, so that state is left out.", "The defect's own relaxation in DD-RSH-CAM gained 0.02 eV at +1.", "These further numbers aren't settled. A state at a charge of 0 isn't counted, since some of the charge is in a band. If it is counted, then by DD-RSH-CAM's own states, at +1 and 0, (+1/0) lies 0.12 eV inside the conduction band. The energy of so spread an electron depends on the cell. At its one k-point, the perfect crystal's lowest empty level lies 0.37 eV above the conduction-band bottom, and the electron gains up to 0.14 eV by exchange with itself.", "A shallow level's depth isn't the hybrid's own, since the model takes the mass and permittivity that the study in r²SCAN used."]}, "run_times": ["HSE06 single point, with a search for lower states, in our DFT code (48 atoms): 489 s on 8 vCPUs (Intel Xeon).", "HSE06 relaxation, with a search for lower states, in our DFT code, 3 runs (48 atoms): 189 to 1,104 s each on 8 vCPUs (AMD EPYC, Intel Xeon).", "HSE06 band edges of the host in our DFT code, 2 runs (8 atoms): 15 to 29 s each on 16 vCPUs (AMD EPYC, Intel Xeon).", "HSE06 relaxation of the host's own cell in our DFT code (8 atoms): 38 s on 8 vCPUs (Intel Xeon).", "DD-RSH-CAM single point, with a search for lower states, in our DFT code (48 atoms): 391 s on 8 vCPUs (AMD EPYC).", "DD-RSH-CAM relaxation, with a search for lower states, in our DFT code, 3 runs (48 atoms): 274 to 2,168 s each on 8 vCPUs (Intel Xeon).", "DD-RSH-CAM band edges of the host in our DFT code, 2 runs (8 atoms): 21 to 25 s each on 16 vCPUs (AMD EPYC).", "DD-RSH-CAM relaxation of the host's own cell in our DFT code (8 atoms): 96 s on 8 vCPUs (Intel Xeon).", "HSE06 single point of a reference in our DFT code, 2 runs (2 atoms): 21 to 37 s each on 8 vCPUs (AMD EPYC).", "r²SCAN+rVV10 single point, with a search for lower states, in our DFT code, 2 runs (48 atoms): 70 to 95 s each on 8 vCPUs (Intel Xeon).", "r²SCAN+rVV10 single point of a reference in our DFT code, 2 runs (2 atoms): 5 to 6 s each on 8 vCPUs (AMD EPYC, Intel Xeon)."]}